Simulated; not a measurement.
{"formula": "K2MgB4N4H20", "space_group": "I4_1/a", "property": "elastic stiffness", "method": {"name": "r²SCAN, from the stresses under strains of about 1% with the atoms relaxed, at 0 K", "program": "dft", "known_error": "In our tests of r²SCAN on semiconductors and insulators without moments, the bulk modulus was typically 6% from the measured one (167 crystals), and the shear modulus 4%, mostly too high (57)."}, "notes": ["The constants are the independent ones, in Voigt's notation, with x along a and y in the plane of a and b.", "The first three moduli are a polycrystal's, as Hill's means of Reuss's and Voigt's bounds, and they give the sound speeds and the Debye temperature. The hydrostatic bulk modulus is a single crystal's, in the limit of zero pressure. The minimum conductivity is Cahill's estimate of what vibrations alone would carry in the same solid fully disordered, at high temperature, and isn't the crystal's.", "An elastically stable crystal can still have unstable vibrations.", "The remaining notes are on the crystal's structure and ground state.", "The gap in r²SCAN is typically 20 to 30% too narrow, by our tests."], "values": {"bulk_modulus_GPa": 14.3, "shear_modulus_GPa": 5.5, "young_modulus_GPa": 14.7, "poisson_ratio": 0.33, "elastically_stable": true, "elastic_constants_GPa": {"C11": 21.7, "C12": 13.3, "C13": 8.2, "C33": 26.2, "C44": 4.9, "C66": 8.0, "C16": -3.1}, "density_g_per_cm3": 1.21, "hydrostatic_bulk_modulus_GPa": 14.3, "bulk_modulus_bounds_GPa": [14.3, 14.3], "shear_modulus_bounds_GPa": [4.8, 6.2], "universal_anisotropy_index": 1.4, "bulk_over_shear_modulus": 2.59, "young_moduli_along_x_y_z_GPa": [10.0, 10.0, 22.4], "linear_compressibilities_along_x_y_z_per_TPa": [23.0, 23.0, 23.8], "longitudinal_sound_speed_km_per_s": 4.24, "transverse_sound_speed_km_per_s": 2.14, "mean_sound_speed_km_per_s": 2.4, "debye_temperature_K": 333, "minimum_lattice_thermal_conductivity_W_per_m_K": 1.0}, "structure": {"origin_choice": 2, "cell": {"a": 9.523, "c": 13.433}, "sites": [["K", "8c", 0, 0, 0], ["Mg", "4b", 0, 0.25, 0.625], ["B", "16f", 0.0217, -0.0092, 0.7545], ["N", "16f", 0.1114, 0.1211, 0.7217], ["H", "16f", -0.0072, 0.0906, 0.316], ["H", "16f", 0.076, 0.4257, 0.1765], ["H", "16f", 0.0717, 0.3872, 0.4669], ["H", "16f", 0.095, 0.4704, 0.7822], ["H", "16f", 0.1596, 0.4557, 0.5564]], "relaxed_in": "r²SCAN", "starting_structure": "a measured one from the Crystallography Open Database"}, "ground_state": {"method": "r²SCAN", "program": "dft", "energy_above_hull_meV_per_atom": 34, "magnetic_order": "none"}, "run_times": {"this_property": ["r²SCAN relaxation in a fixed cell for the elastic constants, 5 runs (62 atoms, 3×3×3 k-mesh): from 14 s (5 steps) to 30 s (7 steps) on 16 vCPUs (AMD EPYC), summing to 2.0 min."]}}